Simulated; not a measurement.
{"formula": "GeAsSe", "space_group": "Pnna", "property": "point defect", "of": {"defect": "Sb on Se's site"}, "method": {"name": "r²SCAN+rVV10 supercell at one k-point, searched from several starting structures in PBEsol, corrected for its size, and set against HSE06's band edges, with the energies of the states that are stable or nearly so from a larger supercell of 96 atoms", "program": "VASP 6.6.1, with our DFT code for the band edges and the permittivity, and pydefect 0.10.1 for the correction", "known_error": "Twenty-four acceptors' levels were 0.26 eV from measured ones on average, and mostly too deep; formation energies were 0.5 eV off for Schottky and Frenkel pairs, nearly all in halides, and a like calculation of neutral oxygen vacancies was 0.8 eV off; those tests had no larger supercell, with which 21 acceptors' error fell from 0.22 to 0.16 eV."}, "notes": ["Charges from +1 to −1 were calculated, in a supercell of 48 atoms whose images lie 10.2 Å apart. There, at one mean-value k-point, away from Γ, VASP relaxed eleven defect structures with PBEsol, and then, with r²SCAN+rVV10, the best at each charge that the defect held. A relaxation stops, often at its first step in the second functional, once it is predicted to gain under 4 meV more in the first or 8 meV in the second, and that gain is counted. One that runs out of steps may have up to 50 meV left. The size correction (after Kumagai and Oba) uses a static permittivity of 7.4 to 12.9 by axis.", "Only the nearest neighbours are listed, so longer bonds may be left out.", "The remaining notes are on the crystal's structure and ground state.", "The gap in r²SCAN+rVV10 is typically 20 to 30% too narrow, by our tests."], "values": {"host_band_gap_eV": 2.27, "stable_charges": [1, 0, -1], "transition_levels": [{"charges": "+1/0", "above_valence_band_eV": 0.55, "below_conduction_band_eV": 1.71}, {"charges": "0/-1", "above_valence_band_eV": 1.34, "below_conduction_band_eV": 0.93}], "formation_energy_with_fermi_level_at_valence_band_top_eV": {"+1": 0.5, "0": 1.05, "-1": 2.39}, "formation_energy_with_fermi_level_in_mid_gap_eV": 1.05, "growth_for_these_energies": {"favours_the_defect": "most", "chemical_potentials_from_elements_at_0_K_eV": {"Sb": 0.0, "Se": -0.5}, "in_equilibrium_with": ["elemental Sb", "solid GeAs from the Materials Project"]}, "unpaired_electrons": {"+1": 0, "0": 1, "-1": 0}, "capture_of_a_carrier": {"charge_before": -1, "captures": "hole", "zero_phonon_line_eV": 1.34, "relaxation_energy_eV": 0.13, "mean_phonon_energy_meV": 24, "huang_rhys_factor": 5.4, "classical_barrier_to_nonradiative_capture_eV": 2.79, "emission_peak_if_radiative_eV": 1.21, "emission_width_at_300_K_eV": 0.2}}, "structure": {"cell": {"a": 5.085, "b": 10.188, "c": 11.907}, "sites": [["Ge", "4c", 0.25, 0, 0.2343], ["Ge", "4d", 0.7052, 0.25, 0.25], ["As", "8e", 0.0785, 0.5855, 0.8688], ["Se", "8e", 0.0716, 0.6566, 0.39]], "relaxed_in": "r²SCAN+rVV10", "starting_structure": "a measured one from the Crystallography Open Database"}, "ground_state": {"method": "r²SCAN+rVV10", "program": "our DFT code", "energy_above_hull_meV_per_atom": 0, "magnetic_order": "none"}, "notes_on_the_results": {"notes": ["Aligned by the mean electrostatic potential, HSE06's valence-band top lies 0.21 eV below r²SCAN+rVV10's, and its conduction-band bottom 0.25 eV above r²SCAN+rVV10's, whose gap is 1.81 eV with the supercell's settings. Unless it is said below, a deep level stays put while those edges move, so its depth changes by that edge's shift.", "With r²SCAN+rVV10, VASP also relaxed the states that are stable or nearly so in a larger supercell, of 96 atoms whose images lie 14.4 Å apart, and corrected them likewise. That changed their energies by +0.13 eV at +1, +0.04 eV at 0 and +0.10 eV at −1. The results include those changes, while the structures, the relaxation that follows a capture and any other state's energy are the first cell's. Counting from the valence-band top, the first cell alone gave (+1/0) at 0.64 eV; (0/−1) at 1.28 eV.", "At a charge of −1, it has 2 Ge at 2.57 Å, where Se had 2 Ge at 2.37 Å, and lies 0.3 Å off the site. At a charge of 0, with one unpaired electron and 50% of the atoms' spin on one Sb, it has 2 Ge at 2.61 to 2.63 Å, where Se had 2 Ge at 2.37 Å, and lies 0.4 Å off the site. At a charge of +1, it has 2 Ge at 2.69 Å and 1 As at 2.78 Å, where Se had 2 Ge at 2.37 Å, and lies 0.7 Å off the site, and one As atom has moved 0.8 Å off its site.", "At a charge of −1 the defect can capture a hole from the valence-band top, which frees 1.34 eV. The atoms then move, by 2.8 amu^½ Å in mass-weighted distance, and give 0.13 eV to phonons, so the emission peaks at 1.21 eV. Of that relaxation, 0.03 eV is the correction for the cell's size, mostly for the ions' polarisation beyond it. The motion and its forces are only those within the cell. By the forces that set off that motion, the phonons' mean energy is 24 meV, and so the Huang–Rhys factor is 5.4. That makes the band 0.13 eV wide at half its height in the cold, and 0.20 eV at 300 K. The two states' parabolas cross 2.8 eV up, which is the classical barrier to capture without light. Any error in HSE06's gap passes into these energies. Stiff modes rule the phonons' mean energy, so the Huang–Rhys factor is a lower bound. In our tests in GaN, this method's emission peaks were 0.15 to 0.9 eV too low."]}, "run_times": {"this_property": ["Our DFT code, r²SCAN single point (24 atoms, 16 k-points): 13 s on 4 vCPUs (AMD EPYC).", "Our DFT code, r²SCAN single point (24 atoms, 72 k-points): 9 s on 16 vCPUs (AMD EPYC).", "Our DFT code, r²SCAN single point with band energies, 3 runs (24 atoms, 16 k-points): from 11 s (bands at 36 k-points) to 13 s (bands at 52 k-points) on 16 vCPUs (AMD EPYC), summing to 36 s.", "Our DFT code, r²SCAN single point with band energies (24 atoms, 32 k-points, bands at 4 k-points): 28 s on 4 vCPUs (AMD EPYC).", "Our DFT code, HSE06 single point with band energies (24 atoms, 20 k-points, bands at 10 k-points): 6.6 min on 32 vCPUs (AMD EPYC).", "Our DFT code, r²SCAN DFPT Γ-point phonons, permittivity and Born charges with their ground state (24 atoms, 36 k-points, further k-points of its own for the field's response): 2.3 min on 16 vCPUs (AMD EPYC).", "pydefect, finite-size charge corrections, 13 runs: 2 to 3 s each on 4 vCPUs, summing to 31 s.", "Its runs, timed or not, include those on the perfect crystal, and any on an element, but not those behind its hull of competing phases."]}}